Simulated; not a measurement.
{"formula": "(C12H14N2)Cl2", "space_group": "P-1", "property": "refractive index and optical absorption", "method": {"name": "r²SCAN+rVV10 by independent particles, moved to HSE06's gap, without excitons, local fields, phonons or spin–orbit coupling", "program": "dft", "known_error": "In our tests on three crystals of molecules or rare-gas atoms the refractive index was 6 to 9% too high, partly because their relaxed cells are denser than the measured ones."}, "notes": ["Local fields, which are strong in a molecule or a molecular ion, would lower the index most along its bonds, and can halve the birefringence.", "The onsets rest on HSE06's gap, which is too narrow in such crystals, and leave out excitons, which lower a real edge and so take back much of that error, or reverse it. In our two tests, that gap lay 0.3 and 0.4 eV above the measured edge of absorption.", "Coordinates of k are in the reciprocal axes of the conventional cell.", "The remaining notes are on the crystal's structure and ground state.", "In a crystal of molecules, the gap in r²SCAN+rVV10 was typically 35 to 45% narrower than by G₀W₀ in our tests."], "structure": {"cell": {"a": 5.078, "b": 7.188, "c": 8.353, "alpha": 94.29, "beta": 102.86, "gamma": 98.97}, "sites": [["C", "2i", 0.0192, 0.4273, 0.0565], ["C", "2i", 0.0488, 0.7255, 0.7037], ["C", "2i", 0.0963, 0.5858, 0.8082], ["C", "2i", 0.1174, 0.1468, 0.2603], ["C", "2i", 0.1711, 0.7403, 0.5584], ["C", "2i", 0.2266, 0.1635, 0.1247], ["H", "2i", 0.0099, 0.7411, 0.4471], ["H", "2i", 0.1616, 0.035, 0.3364], ["H", "2i", 0.2243, 0.4858, 0.781], ["H", "2i", 0.2669, 0.2958, 0.925], ["H", "2i", 0.2836, 0.6263, 0.5403], ["H", "2i", 0.311, 0.8763, 0.5751], ["H", "2i", 0.3557, 0.0685, 0.0899], ["N", "2i", 0.1765, 0.3, 0.0272], ["Cl", "2i", 0.4705, 0.2214, 0.7612]], "relaxed_in": "r²SCAN+rVV10", "starting_structure": "a measured one from the Crystallography Open Database"}, "values": {"refractive_index_at_long_wavelengths": 1.82, "electronic_permittivity": 3.32, "refractive_index_at_589_nm": 1.89, "refractive_index_at_589_nm_by_polarisation": {"at 52° from a": 1.6, "at 38° from a": 1.93, "at 39° from c": 2.11}, "birefringence_at_long_wavelengths": 0.425, "birefringence_at_589_nm": 0.504, "abbe_number": 14, "onset_of_direct_absorption_at_1_per_μm_eV": 3.34, "onset_above_band_gap_eV": 0.05, "onset_of_direct_absorption_at_10_per_μm_eV": 3.54, "direct_absorption_at_589_nm_per_μm": 0, "efficiency_of_an_ideal_solar_cell_0.5_μm_thick_by_direct_absorption_percent": 2.0}, "ground_state": {"method": "r²SCAN+rVV10", "program": "dft", "energy_above_hull_meV_per_atom": 174, "magnetic_order": "none"}, "notes_on_the_results": {"notes": ["Every transition is moved up by 0.83 eV, which makes the least direct gap 3.32 eV, as in HSE06. The band gap in HSE06 is 3.29 eV, and without phonons nothing is absorbed between the two.", "The transition across r²SCAN+rVV10's least direct gap, at the zone-boundary point k = (0.5, 0, 0), is forbidden or nearly so: its Kane energy 2|p|²/m is under 0.01 eV. The first transition at that point whose mean Kane energy is 1 eV or more lies 1.11 eV higher.", "Some polarisation reaches 1 per μm at 3.32 eV, and at 3.54 eV all of them do, a spread of 0.22 eV. The first polarisation lies at 46° from c and the last at 52° from c, 89° apart.", "Up to 10 eV, the mean ε₂, smoothed by 0.1 eV, has 5 peaks, of which the lowest in energy and the most prominent are 2.0 at 3.7 eV, 5.1 at 4.5 eV, 4.3 at 6.0 eV and 1.7 at 7.9 eV.", "The remaining notes are on the crystal's structure and ground state.", "Its volume ends 6% smaller than in the measured structure from which it began. The calculation leaves out thermal and zero-point expansion.", "Another structure of this formula, a measured one (COD 1556810) in space group P-1 too, made of separate Cl and C₁₂H₁₄N₂ groups whose atoms are bonded differently, lies 23 meV per atom below the crystal."]}, "run_times": {"this_property": ["HSE06 single point with band energies (30 atoms, 40 k-points, bands at 5 k-points): 21 s on 16 vCPUs (Intel Xeon).", "r²SCAN+rVV10 single point with independent-particle optics (30 atoms, 60 k-points, 30-point k-mesh for the optics, 115 bands, k·p interpolation between the k-points): 21 s on 16 vCPUs (AMD EPYC).", "r²SCAN+rVV10 single point with independent-particle optics (30 atoms, 60 k-points, 1 k-point for the optics, 40 empty bands): 16 s on 16 vCPUs (AMD EPYC).", "Together these used 15 vCPU-minutes."]}}